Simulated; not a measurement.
{"formula": "BiScS3", "space_group": "P2_1/m", "property": "point defect", "of": {"defect": "Sc vacancy"}, "method": {"name": "HSE06 supercell at one k-point, with the atoms held where r²SCAN+rVV10 left them after a search in PBEsol, and corrected for its size", "program": "VASP 6.6.1, with our DFT code for the band gap and the permittivities, and pydefect 0.10.1 for the correction"}, "notes": ["Charges from +3 to −3 were calculated, in a supercell of 50 atoms whose images lie 10.0 Å apart. There, at one mean-value k-point, away from Γ, VASP relaxed 55 defect structures with PBEsol, and then, with r²SCAN+rVV10, the best at each charge that the defect held. A relaxation stops, often at its first step in the second functional, once it is predicted to gain under 4 meV more in the first or 8 meV in the second, and that gain is counted. One that runs out of steps may have up to 50 meV left. The size correction (after Kumagai and Oba) uses a static permittivity of 13 to 47 by axis.", "Only the nearest neighbours are listed, so longer bonds may be left out.", "The remaining notes are on the crystal's structure and ground state.", "Without spin–orbit coupling, the gap in r²SCAN+rVV10 of a compound of Pb, Bi or Po can be far wider than the real one, as it is in PbTe and Bi₂Te₃.", "With spin–orbit coupling a gap in r²SCAN+rVV10 is usually too narrow, so it needn't be nearer the real one than the gap without."], "caution": "Some of these results are doubtful; see the notes after them.", "values": {"host_band_gap_eV": 1.81, "stable_charges": null, "transition_levels": [{"charges": "+3/+1", "above_valence_band_eV": null, "below_conduction_band_eV": null}, {"charges": "+1/-1", "above_valence_band_eV": null, "below_conduction_band_eV": null}, {"charges": "-1/-3", "above_valence_band_eV": 0.72, "below_conduction_band_eV": 1.1}]}, "structure": {"cell": {"a": 6.365, "b": 3.831, "c": 10.6, "beta": 103.85}, "sites": [["Bi", "2e", 0.1316, 0.25, 0.1599], ["Sc", "2e", 0.2622, 0.25, 0.5174], ["S", "2e", 0.5184, 0.25, 0.3557], ["S", "2e", 0.7262, 0.25, 0.9698], ["S", "2e", 0.9536, 0.25, 0.6301]], "relaxed_in": "r²SCAN+rVV10", "starting_structure": "a calculated one from the Alexandria database"}, "ground_state": {"method": "r²SCAN+rVV10", "program": "our DFT code", "energy_above_hull_meV_per_atom": 50, "magnetic_order": "none"}, "notes_on_the_results": {"notes": ["VASP then ran HSE06 on six of the defect's structures and on the perfect cell, with the atoms held. Those are the states that were stable in r²SCAN or might become so, and the hybrid hasn't tested any other charge. The valence-band top is the perfect cell's highest level, moved by r²SCAN's step from its k-point to the true top, and the gap of 1.8 eV is HSE06's by our DFT code. These values leave out spin–orbit coupling, which narrows the ground state's gap by 0.29 eV.", "As the Fermi level rises through the gap, the defect's charge seems to go from +3 to +1, then −1, then −3. (+3/+1) isn't settled, and came out 0.29 eV above the valence-band top and 1.52 eV below the conduction-band bottom. It takes more than one electron at once (negative U), and there the charge +2 lies 0.71 eV higher. (+1/−1) isn't settled: at a charge of 0, its hole might trap itself in so polar a crystal, and no distortion that would trap it was calculated. Whatever that state's energy, the charges +1 and −1 cross 0.60 eV above the valence-band top and 1.21 eV below the conduction-band bottom, so the acceptor level is at least that deep. The charge of +1 may not be stable at all, since the state at a charge of 0 may lie lower. (−1/−3) lies 0.72 eV above the valence-band top and 1.10 eV below the conduction-band bottom. It takes more than one electron at once (negative U), and there the charge −2 lies 0.53 eV higher.", "Counting from the valence-band top, the study from r²SCAN+rVV10's energies, in the same gap, has (+3/+1) at 0.16 eV; (+1/−1) unsettled at 0.42 eV; (−1/−3) at 0.54 eV.", "At a charge of −3, its 6 nearest S (at first 2.53 to 2.64 Å away) move by up to 0.5 Å outwards. At a charge of −1, one S atom nearby moves 1.0 Å towards the site, and then has 1 S at 2.09 Å and 1 Sc at 2.54 Å, while 2 other S atoms move 0.5 to 0.6 Å. At a charge of +1, one S atom nearby moves 1.1 Å towards the site, and then has 1 S at 2.09 Å and 1 Sc at 2.51 Å, while 2 other S atoms move 0.8 to 1.0 Å, and 4 atoms have between them formed 2 S–S bonds of 2.09 Å. At a charge of +3, one S atom nearby moves 1.7 Å towards the site, and then has 2 S at 2.05 to 2.08 Å, while one other S atom moves 1.0 Å towards the site, and 5 atoms have between them formed 3 S–S bonds of 2.05 to 2.09 Å.", "At a charge of +3, +2, +1 and 0 at least one starting structure didn't settle, or rearranged the whole cell, and is left out. At a charge of −1 or above, the vacancy's holes can bond the anions around it in many ways. So further starting structures brought those anions together, or moved one towards the empty site. The most promising new structures, if any, were also relaxed in r²SCAN+rVV10, and count where it finds them clearly lower. A still lower one isn't ruled out. That near the valence-band top, and at so high a charge, (+3/+1) may not lie in the gap at all, given the error of the correction for the cell's size.", "The study in r²SCAN has these doubts, which the hybrid hasn't tested. With the Fermi level at the valence-band top, Bi on Sc's site and a distant vacancy of Bi together cost 0.8 eV less, so there this vacancy may turn into such a pair."], "on_the_method": {"known_error": "This sort of defect wasn't checked systematically, but donors' levels deeper than 0.1 eV were 0.3 eV from measured ones on average, and anion vacancies' 0.5 eV."}}, "run_times": {"this_property": ["Our DFT code, r²SCAN single point, 2 runs (10 atoms): 9 s (36 k-points) and 20 s (150 k-points) on 4 vCPUs (AMD EPYC).", "Our DFT code, r²SCAN single point with band energies (10 atoms, 36 k-points, bands at 101 k-points): 8 s on 16 vCPUs (AMD EPYC).", "Our DFT code, r²SCAN single point with band energies, 2 runs (10 atoms, 36 k-points): 10 s (bands at 24 k-points) and 13 s (bands at 10 k-points) on 4 vCPUs (AMD EPYC).", "Our DFT code, HSE06 single point with band energies (10 atoms, 60 k-points, bands at 1 k-point): 2.0 min on 16 vCPUs (AMD EPYC).", "Our DFT code, r²SCAN single point with band energies (10 atoms, 80 k-points, bands at 4 k-points): 11 s on 4 vCPUs (AMD EPYC).", "Our DFT code, r²SCAN DFPT Γ-point phonons, permittivity and Born charges with their ground state (10 atoms, 60 k-points, further k-points of its own for the field's response): 32 s on 16 vCPUs (AMD EPYC).", "pydefect, finite-size charge corrections, 71 runs: 2 to 6 s each on 4 vCPUs (AMD EPYC), summing to 3.5 min.", "Its runs, timed or not, include those on the perfect crystal, and the semilocal search for the defect's structures."]}}